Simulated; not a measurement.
{"formula": "AgAu6Zn6", "space_group": "P6/mmm", "property": "relaxed structure and formation energy", "method": {"name": "r²SCAN", "program": "dft", "known_error": "On alloys and other crystals with few anions or none in our tests, it missed measured formation enthalpies by 0.05 eV per atom and volumes by 1.5% on average. Its competing phases and elements may have used any of our builds. Put on one zero, their energies agreed within 0.13 meV per atom in nine of ten, but about one magnetic run in fifty ended in another state."}, "notes": ["A learned potential took the relaxation's first steps, and DFT finished it. No distortion of lower symmetry was looked for, except any that an order of spins or orbitals brings, so the crystal may be unstable against one.", "The values with spin–orbit coupling rest on a further run, with no atom moved. All the others leave it out.", "The hull is built from a list of measured and predicted phases of these elements, in the same method. Most of those were relaxed by a learned potential and then loosely by DFT, which in a few left the potential's cell as it was.", "In our tests the cohesive energies of 22 transition metals missed by 0.4 eV per atom on average, and a compound carries its elements' errors in proportion.", "The states at the Fermi level are averaged over about 0.1 eV.", "A label such as Au1 counts that element's sites, in the structure's order.", "The formation energy is relative to fcc Ag, fcc Au and hcp Zn.", "Our list of phases has no other structure of this formula, so none was compared."], "values": {"formation_energy_eV_per_atom": -0.155, "energy_above_hull_meV_per_atom": 62, "cohesive_energy_eV_per_atom": 2.63, "band_gap_eV": 0.0, "states_at_fermi_level_per_eV_per_atom": 0.27, "unenhanced_sommerfeld_coefficient_mJ_per_K2_per_mol_of_atoms": 0.64, "density_g_per_cm3": 13.25, "volume_Å3_per_atom": 16.21, "magnetic_order": "none", "formation_energy_with_spin_orbit_eV_per_atom": -0.155, "band_gap_with_spin_orbit_eV": 0.0, "states_at_fermi_level_with_spin_orbit_per_eV_per_atom": 0.27, "dimensions_of_bonding": 3, "is_polar": false, "nearest_neighbours_Å": {"Zn–Zn": 2.62, "Au–Zn": 2.67, "Ag–Au": 2.99}, "neighbours": {"Ag": "8 Au (2 at 2.99 and 6 at 3.02 Å) and 12 Zn at 3.42 Å", "Au1": "6 Zn at 2.67 Å, 3 Ag at 3.02 Å and 3 Au at 3.02 Å", "Au2": "6 Zn at 2.70 Å and 9 Au (3 at 3.02 and 6 at 3.35 Å)", "Au3": "6 Zn at 2.74 Å, 7 Au (1 at 2.90 and 6 at 3.35 Å) and 1 Ag at 2.99 Å", "Zn": "4 Zn at 2.62 Å, 6 Au (2 at 2.67, 2 at 2.70 and 2 at 2.74 Å) and 2 Ag at 3.42 Å [distorted icosahedron]"}, "lowest_mixture_of_other_formulas": [{"formula": "AuZn", "space_group": "P2_13", "share_of_atoms": 0.769, "formation_energy_eV_per_atom": -0.232, "structure_is_by_analogy": true}, {"formula": "AgAuZn", "space_group": "P6_3/mmc", "share_of_atoms": 0.231, "formation_energy_eV_per_atom": -0.169, "structure_is_by_analogy": true}], "energy_above_that_mixture_meV_per_atom": 62}, "structure": {"cell": {"a": 5.234, "c": 8.884}, "sites": [["Ag", "1a", 0, 0, 0], ["Au", "2c", "1/3", "2/3", 0], ["Au", "2d", "1/3", "2/3", 0.5], ["Au", "2e", 0, 0, 0.337], ["Zn", "6i", 0.5, 0, 0.2475]], "relaxed_in": "r²SCAN", "before_relaxation": {"source": "a calculated one from the Alexandria database", "space_group": "P6/mmm", "cell": {"a": 5.284, "c": 9.032}, "sites": [["Ag", "1a", 0, 0, 0], ["Au", "2c", "1/3", "2/3", 0], ["Au", "2d", "1/3", "2/3", 0.5], ["Au", "2e", 0, 0, 0.3375], ["Zn", "6i", 0.5, 0, 0.2471]]}}, "notes_on_the_results": {"notes": ["The AuZn in the mixture lies 10 meV per atom below a measured form, which is in space group Pm-3m (COD 1510322).", "No lower state came from starting with parallel spins."]}, "run_times": {"relaxation_and_ground_state": ["The learned potential PET-MAD, first guess at the structure, which DFT may not use (13 atoms): 9 s on 4 vCPUs (AMD EPYC).", "r²SCAN single point, 5 runs (13 atoms): from 11 s (196 k-points, light settings) to 37 s (600 k-points) on 4 vCPUs (Intel Xeon), summing to 1.9 min.", "r²SCAN relaxation, 2 runs (13 atoms, 6 steps): 17 s (245 k-points) and 25 s (600 k-points) on 16 vCPUs (Intel Xeon).", "r²SCAN single point with band energies (13 atoms, 320 k-points, bands at 125 k-points): 13 s on 16 vCPUs (Intel Xeon).", "r²SCAN single point with density of states (13 atoms, 144 k-points, 1,152-point k-mesh for the density of states): 16 s on 16 vCPUs (Intel Xeon).", "r²SCAN+SOC single point with density of states (13 atoms, 144 k-points, 1,152-point k-mesh for the density of states): 37 s on 16 vCPUs (Intel Xeon).", "Together these used 37 vCPU-minutes."]}}